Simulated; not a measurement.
{"formula": "Cs3Cr2O8H", "space_group": "C2/m", "property": "effective masses", "method": {"name": "r²SCAN without spin–orbit coupling or phonons, as the bare bands' conductivity masses, averaged over each edge's carriers at 300 K", "program": "The DFT code and BoltzTraP2 26.3.1"}, "notes": ["A carrier's mass is the harmonic mean over directions.", "The distance to the next band is the least at one k-point, among the states within 0.1 eV of the edge.", "Values are capped at 50 mₑ. A heavier mass is only rough, and the interpolation's noise can make it far too light.", "Coordinates of k are in the reciprocal axes of the conventional cell.", "The remaining notes are on the crystal's structure and ground state.", "In a chromate or an alkali metal's vanadate, the gap in r²SCAN can be too wide, as four were by 15 to 23% in our tests."], "caution": "Some of these results are doubtful; see the notes after them.", "structure": {"cell": {"a": 10.863, "b": 6.208, "c": 8.541, "beta": 112.55}, "sites": [["Cs", "2a", 0, 0, 0], ["Cs", "4i", 0.2009, 0, 0.617], ["Cr", "4i", 0.4273, 0, 0.2326], ["O", "4i", 0.2893, 0, 0.2639], ["O", "4i", 0.3959, 0, 0.0203], ["O", "8j", 0.0142, 0.2855, 0.3136], ["H", "2b", 0, 0.5, 0]], "relaxed_in": "r²SCAN", "starting_structure": "a calculated one, made by putting other elements into a structure from the Materials Project or the Crystallography Open Database and relaxing it with the learned potential PET-OMat"}, "values": {"electron_mass_mₑ": 4.2, "electron_masses_by_direction_mₑ": {"at 14° from c": 2.5, "along b": 5.1, "at 14° from the normal to the bc plane": 8.7}, "electron_density_of_states_mass_mₑ": 3.9, "effective_density_of_conduction_states_at_300_K_per_cm3": 1.9e+20, "conduction_bottom_at": "zone-boundary point k = (1, 0, −0.5)", "distance_to_the_next_conduction_band_eV": 0.22, "hole_mass_mₑ": 12, "hole_masses_by_direction_mₑ": {"along c": 4.4, "along b": "over 50", "normal to the bc plane": "over 50"}, "hole_density_of_states_mass_mₑ": 20, "effective_density_of_valence_states_at_300_K_per_cm3": 2.2e+21, "valence_top_at": "zone-boundary point k = (0.5, 0.5, 0)", "distance_to_the_next_valence_band_eV": 0.0}, "ground_state": {"method": "r²SCAN", "program": "dft", "energy_above_hull_meV_per_atom": 3, "magnetic_order": "none"}, "notes_on_the_results": {"notes": ["Holes, whose edge lies at the zone-boundary point k = (0.5, 0.5, 0): 4.37 mₑ along c, 70 along b and 75 normal to the bc plane, with a harmonic mean of 11.7. Their density-of-states mass, with all bands and valleys, is 19.7 mₑ. At the edge's own wavevector, the next band lies 0.14 eV lower. Among the states within 0.1 eV of the edge, that vertical distance falls to zero."], "on_the_method": {"known_error": "We have no test on bands as narrow as its electrons' and holes', whose masses depend strongly on the functional, and whose real carriers often hop as small polarons."}}, "run_times": {"this_property": ["r²SCAN single point with band energies, 4 runs (14 atoms, 45 k-points): from 4 s (bands at 58 k-points) to 33 s (bands at 320 k-points) on 16 vCPUs, summing to 58 s.", "r²SCAN single point with band energies, 2 runs (14 atoms, 45 k-points): 16 s (bands at 26 k-points) and 19 s (bands at 1 k-point) on 4 vCPUs (Intel Xeon).", "BoltzTraP2, band interpolation and Boltzmann transport (14 atoms, 9 bands, 338 irreducible k-points): 10 s on 4 vCPUs (AMD EPYC).", "Together these used 18 vCPU-minutes."]}}